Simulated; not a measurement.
{"formula": "SrCuGaF6", "space_group": "C2", "property": "Pockels effect", "method": {"name": "r²SCAN perturbation theory for χ⁽²⁾, the Raman tensors, the Born charges and the vibrations at Γ, in a clamped cell at 0 K and at low optical frequency", "program": "The DFT code, with our own scripts for combining those by Veithen, Gonze and Ghosez's formula", "known_error": "The error of these figures isn't known, since our tests against measurement counted no such run."}, "notes": ["Copper's filled 3d levels lie too high in r²SCAN, which often makes the gap far too narrow, so the electrons' response may be several times too large.", "The remaining notes are on the crystal's structure and ground state.", "r²SCAN puts Cu's and Ag's filled d levels too high, so such a compound's gap is typically 1 to 2 eV too narrow, and can close."], "values": {"largest_r_pm_per_V": null, "largest_n3r_pm_per_V": null, "largest_n3r_over_the_permittivity_along_the_field_pm_per_V": null}, "structure": {"cell": {"a": 5.4, "b": 9.529, "c": 5.029, "beta": 92.37}, "sites": [["Sr", "2a", 0, 0, 0], ["Cu", "2b", 0, 0.3343, 0.5], ["Ga", "2b", 0, 0.673, 0.5], ["F", "4c", 0.1687, 0.5364, 0.3066], ["F", "4c", 0.1676, 0.8202, 0.3128], ["F", "4c", 0.24, 0.1802, 0.2406]], "relaxed_in": "r²SCAN", "starting_structure": "a calculated one from the Alexandria database"}, "ground_state": {"method": "r²SCAN", "program": "dft", "energy_above_hull_meV_per_atom": 119, "magnetic_order": "none"}, "notes_on_the_results": {"notes": ["This run failed a check, so its figures are only in these notes, as calculated, and aren't given as values. A polar vibration, at 18 cm⁻¹, is too near zero to tell whether the crystal would distort, since for such a vibration a real frequency under 24 cm⁻¹ can't be told from an imaginary one. That vibration's kinetic energy is 51% F and 32% Cu.", "The electrons' response keeps r²SCAN's own gap, which is about 1.2 eV on its k-mesh, though a mesh can miss the band edges. The cell is clamped, as above its acoustic resonances, so the part that a piezoelectric strain adds is left out.", "r in pm/V, with its electrons' and its ions' parts in brackets, and x along a, y along b and z normal to both: r₂₂ = +5.05 (+3.60, +1.45), r₆₃ = +2.34 (−0.05, +2.38), r₃₂ = +2.06 (+0.28, +1.78), r₁₂ = +1.71 (+0.29, +1.42), r₆₁ = +1.23 (+0.28, +0.95), r₅₂ = −0.50 (−0.04, −0.46), and the other independent entries are smaller.", "The largest coefficient for any polarisation of the light and direction of the field is 5.05 pm/V, for light polarised along b and a field along b. The clamped permittivity along that field is 8.69.", "Of that coefficient, taken as positive, the electrons give +3.60 pm/V and the ions +1.45. The ions' largest parts come from the vibrations at 461 cm⁻¹ (+0.57 pm/V, with its kinetic energy 84% on F and 16% on Ga), 107 cm⁻¹ (+0.52 pm/V, with 72% on Cu and 19% on Sr) and 273 cm⁻¹ (+0.52 pm/V, with 61% on F and 38% on Ga).", "The electrons' refractive index n at low frequency is 1.497 for light polarised at θ = 30° from z and φ = 0° from x; 1.529 at θ = 60° from z and φ = 180° from x; 1.554 along b (x lies along a, and z is normal to a and b). A field E changes the refractive index n by −n³rE/2.", "The product n³r reaches 19.0 pm/V, for about the same light and field as r.", "The ratio of n³r to the clamped permittivity along the field reaches 2.18 pm/V, for about the same light and field as r."]}, "run_times": {"this_property": ["r²SCAN DFPT Raman tensors and χ⁽²⁾ with their ground state (9 atoms, 5×5×5 k-mesh, further k-points of its own for the field's response): 93 s on 16 vCPUs (AMD EPYC).", "r²SCAN DFPT Γ-point phonons, permittivity and Born charges with their ground state (9 atoms, 180 k-points, further k-points of its own for the field's response): 28 s on 16 vCPUs (AMD EPYC).", "Together these used 32 vCPU-minutes."]}}